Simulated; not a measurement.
{"formula": "ZnRh3O6", "space_group": "Cmmm", "property": "orbital make-up of the electronic states", "method": {"name": "r²SCAN, with Löwdin's projections of the states", "program": "our DFT code", "known_error": "In our tests on 61 crystals, our DFT code and VASP agreed within 0.05 eV on a centre and 1 point on a share nine times in ten, but another choice of orbitals often changes a share by 10 to 60% of itself, and typically moves a centre by 0.1 eV, or by 0.3 for an early metal's d and 0.7 for a metal's p."}, "notes": ["Our DFT code projects the states on free atoms' orbitals, made orthogonal by Löwdin's method, and our own script averages over energy, so counts and shares are approximate.", "A shell's centre is the mean energy of the middle 80% of its filled states, over all its element's atoms, and its marks are the means around their 10% and 90% points. Its count includes its share of the bonds, so a formally empty shell has one too.", "What a shell has below the lowest energy that is counted, as in the 2s bands of N, O and F, is left out, so its count can be short.", "In our tests against measurement (in arXiv:1505.05245 and arXiv:2007.11150), r²SCAN put the d states of Zn and Cd 1.6 to 3.2 eV too high.", "Energies are from the Fermi level, and states are counted down to −12 eV, or −17 for Zn 3d. A shell may have gaps between its marks, so its centre is a mean and needn't be a level. Weight in a distant band can pull a mark far out, and the centre too.", "Densities of states are of both spins, and are converged to about 5%, except beside narrow peaks and in dips. Those at the Fermi level are averaged over about 0.1 eV, so beside a steep edge they take in its tail.", "The rest of the states lies in shells that aren't named, such as most elements' outer s, or in no orbital, as between the atoms. Most metals' empty p shells aren't projected on, so their neighbours' counts and shares take in part of that weight.", "The remaining notes are on the crystal's structure and ground state.", "Without a U, r²SCAN can turn an insulating oxide or halide with moments into a metal.", "r²SCAN can give a metal moments that are too large, or that the real one lacks, and can choose the wrong order."], "caution": "The crystal's structure or ground state is in some doubt; see the notes after the results.", "values": {"filled_shells": {"Zn 3d": {"electrons_per_atom": 9.9, "centre_eV": -5.71, "lower_mark_eV": -6.5, "upper_mark_eV": -4.2}, "Rh 4d": {"electrons_per_atom": 7.2, "centre_eV": -2.81, "lower_mark_eV": -7.0, "upper_mark_eV": -0.5}, "O 2p": {"electrons_per_atom": 4.9, "centre_eV": -4.41, "lower_mark_eV": -7.1, "upper_mark_eV": -1.1}}, "states_at_the_fermi_level_per_eV_per_atom": 0.48, "mean_states_per_eV_per_atom_in_ranges_from_the_fermi_level": {"−1.5 to 0 eV": 0.97, "−0.3 to 0 eV": 0.8, "0 to 0.3 eV": 0.41, "0 to 1.5 eV": 0.2}, "shares_at_the_fermi_level_percent": {"Rh 4d": 57, "O 2p": 38, "Zn 3d": 1, "the rest": 4}, "states_at_the_fermi_level_per_eV_per_atom_of_its_element": {"Zn 3d": 0.053, "Rh 4d": 0.91, "O 2p": 0.3}}, "structure": {"cell": {"a": 7.162, "b": 9.987, "c": 3.055}, "sites": [["Zn", "2a", 0, 0, 0], ["Rh", "2b", 0.5, 0, 0], ["Rh", "4f", 0.25, 0.25, 0.5], ["O", "4j", 0, 0.1445, 0.5], ["O", "8p", 0.1862, 0.3647, 0]], "relaxed_in": "r²SCAN", "starting_structure": "a calculated one from the Alexandria database"}, "ground_state": {"method": "r²SCAN", "program": "our DFT code", "energy_above_hull_meV_per_atom": 100, "magnetic_order": "ferromagnetic", "kind_of_order_is_decided_in_this_method": false}, "notes_on_the_results": {"notes": ["Within 1.5 eV of the Fermi level the density of states, per eV and atom and averaged over about 0.1 eV, is highest (1.28) at −1.35 eV. It stays above half of that from −1.63 to −0.08 eV, which reaches beyond those 1.5 eV. Within 1.5 eV of the Fermi level it is lowest (0.000) at the upper end of that range.", "The remaining notes are on the crystal's structure and ground state.", "The magnetic order is undecided, since the lowest states are too close to rank with confidence."]}, "run_times": {"this_property": ["Our DFT code, r²SCAN single point with density of states, 2 runs (10 atoms, 2,541-point k-mesh for the density of states, spin-polarised): 56 s (432 k-points) and 2.4 min (1,458 k-points) on 16 vCPUs (Intel Xeon)."]}}